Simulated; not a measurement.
{"formula": "LiIO4", "space_group": "P2_1/c", "property": "surface energy and band edges", "of": {"face": "(1 1 0)", "termination": "half a plane of O, with IO at 0.26 Å beneath it as cut"}, "method": {"name": "r²SCAN on a slab, with HSE06 for the band edges that are marked so", "program": "dft"}, "notes": ["The cut leaves half of one plane on each side, and a face that ends in a whole plane can have very different values.", "The cut breaks 7.3 I–O (1.77 to 1.78 Å) and 4.9 Li–O (2.01 to 2.11 Å) bonds per nm², for the two new faces together.", "The slab is bare and stoichiometric. A learned potential (PET-OMat) chose its cut and starting positions, from which r²SCAN relaxed it, with its middle held.", "The values leave out spin–orbit coupling.", "The remaining notes are on the crystal's structure and ground state.", "The gap in r²SCAN is typically 20 to 30% too narrow, by our tests."], "caution": "Some of these results are doubtful; see the notes after them.", "structure": {"cell": {"a": 5.264, "b": 8.531, "c": 8.355, "beta": 112.83}, "sites": [["Li", "4e", 0.0821, 0.0362, 0.333], ["I", "4e", 0.3523, 0.7048, 0.5702], ["O", "4e", 0.1313, 0.6287, 0.0208], ["O", "4e", 0.2469, 0.5787, 0.3873], ["O", "4e", 0.3032, 0.2339, 0.3724], ["O", "4e", 0.3283, 0.6024, 0.7481]], "relaxed_in": "r²SCAN", "starting_structure": "a measured one from the Crystallography Open Database", "slab": {"atoms": 120, "thickness_A": 21.1, "surface_cell": {"a": 8.36, "b": 10.02, "gamma": 78.2}}}, "values": {"surface_energy_J_per_m2": null, "ionisation_energy_eV": null, "electron_affinity_eV": null}, "ground_state": {"method": "r²SCAN", "program": "dft", "energy_above_hull_meV_per_atom": 151, "magnetic_order": "none"}, "notes_on_the_results": {"notes": ["Relaxing forms new O–O bonds of 1.23 Å, as in O₂ or its anion, but the run has none of the spin that those have. So its figures are unreliable, and none is given as a value."], "on_the_method": {"known_error": "None applies, since it gives no value."}}, "run_times": {"this_property": ["The learned potential PET-OMat, first guess at the structure, which DFT may not use (24 atoms): 8 s on 4 vCPUs (AMD EPYC).", "The learned potential PET-OMat, screening and relaxations of candidate slabs, 5 runs: from 10 s (at most 128 atoms) to 10 min (at most 128 atoms, 12 faces) on 16 vCPUs, summing to 29 min.", "r²SCAN relaxation in a fixed cell, 7 runs (cell with vacuum): from 38 s (96 atoms, 6 k-points, 5 steps) to 21 min (288 atoms, 10 k-points, 19 steps) on 16 vCPUs, summing to 44 min.", "r²SCAN single point, 13 runs: from 7 s (24 atoms, 96 k-points) to 5.9 min (288 atoms, 14 k-points, cell with vacuum) on 16 vCPUs, summing to 19 min.", "r²SCAN single point (24 atoms, 45 k-points): 28 s on 4 vCPUs (Intel Xeon).", "r²SCAN single point with band energies, 3 runs (cell with vacuum): from 61 s (96 atoms, 9 k-points, bands at 20 k-points) to 9.1 min (288 atoms, 14 k-points, bands at 10 k-points) on 16 vCPUs (AMD EPYC), summing to 12 min.", "r²SCAN single point with band energies, 2 runs (24 atoms, bands at 1 k-point): 11 s (24 k-points) and 13 s (36 k-points) on 4 vCPUs (Intel Xeon).", "HSE06 single point with band energies (24 atoms, 36 k-points, bands at 1 k-point): 15 s on 16 vCPUs (AMD EPYC).", "HSE06 single point, 2 runs (72 atoms, 4 k-points, cell with vacuum): 74 to 99 s each on 16 vCPUs (AMD EPYC).", "Together these used 29 vCPU-hours.", "These runs were for 4 cuts of its faces together."]}}